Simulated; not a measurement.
{"title": "The residual resistivity of Al3Sc (L12) with Ge on sites of Al, 2.9 for each 100 of all its sites, which is 4% of its Al sites", "composition, at.%": {"Sc": 25.0, "Al": 72.1, "Ge": 2.9}, "the perfect crystal": "Al3Sc (L12), Pm-3m (221)", "series": ["The residual resistivity of Al3Sc (L12) with Ge on sites of Al", "The residual resistivity of Al3Sc (L12) with defects, about 3 for each 100 of all the crystal's sites", "The residual resistivity of aluminides with Ge on sites of Al, about 3 for each 100 of all the crystal's sites"], "method": "The Kubo–Greenwood formula, summed by our own script on the levels and velocities of plane-wave PAW DFT in VASP 6.6.1, in r²SCAN, PBEsol and LDA, all on structures that PBEsol relaxed at 400 eV on 2×2×2 k-points. Each method has one self-consistent run on each cell, on 8 other inequivalent k-points, at 400 eV, with a Gaussian smearing of 0.1 eV and the PBE PAW datasets Al, Sc_sv and Ge. The runs have no spin, and no moments were tried. A periodic cell conducts perfectly by itself, so each one's conductivity, as a mean over directions, was summed with an added scattering rate η of 0.1 to 0.5 eV (a Lorentzian's half width), and fitted to 1/(ρ + aη) + cη. The result is the cells' mean ρ, and the extrapolation is our own. The atoms are at rest, so it leaves out phonons, as well as grain boundaries, surfaces, spin–orbit coupling and localisation beyond the cell.", "structures found by": "Three supercells of different shapes each had 52 Sc and 156 Al sites. In each, 6 random Al atoms were replaced by Ge. Each cell was shaken and relaxed on the learned potential PET-MAD, and PBEsol then relaxed its atoms and its cell. The disorder is frozen in, and wasn't annealed. We didn't calculate whether the crystal would hold so much, or would hold it in this form, so a real film may instead have other defects, clusters or a second phase.", "our tests": "We compared about 680 of our results with about 3 defects for each 100 sites, in PBEsol, with the dilute limit by another method and program, which they needn't match exactly. In hosts with ample carriers, about 530 defects with no spin gave a median of 0.99 times that limit, with four fifths between 0.78 and 1.22 times, and all between 0.3 and 2.5. Another 70 weak scatterers, whose limit is under 5 µΩ·cm, gave 0.8 to 2.3 times, and 34 that were run with spin 0.2 to 1.9. In semimetals and other hosts with few carriers, 46 gave 0.1 to 3.3 times. That leaves out the cases that we call unresolved and ten whose guests lay in another place, and no larger amount was compared. The functionals share these errors, so their spread is no bound on them.", "lab check": "This method narrowly passed its lab check on crystals. r²SCAN (or PBEsol, for three with moments) was off by a factor of 1.32 on average, where our limit for passing is 1.35, against the measured residual resistivities of 21 crystals with 2 to 26% of vacancies or solutes. It gave 0.6 to 1.3 times the measured value, but 3.5 times for one nitride whose perfect crystal is unstable. It put in the right order all ten pairs that differ only in amount, and whose measured values differ by over 20%. None had interstitials or exchanged atoms, and none was of NiAl, TiN, Ru, Mo, Rh or Ir.", "doubts": ["Some of these results are doubtful; see the notes after them."], "results": {"r²SCAN": {"the residual resistivity, in µΩ·cm": 4.8, "the same from each cell alone, µΩ·cm": [6.8, 3.9, 3.8], "the same from η of 0.2 to 0.6 eV, µΩ·cm": 6.3, "the same for the perfect crystal, which should give zero, µΩ·cm": 0.2, "states at the Fermi level, per eV and atom": 0.32, "the perfect crystal's states there": 0.29}, "PBEsol": {"the residual resistivity, in µΩ·cm": 5.5, "the same from each cell alone, µΩ·cm": [7.5, 4.8, 4.4], "the same from η of 0.2 to 0.6 eV, µΩ·cm": 7.2, "the same for the perfect crystal, which should give zero, µΩ·cm": 0.3, "states at the Fermi level, per eV and atom": 0.36, "the perfect crystal's states there": 0.31}, "LDA": {"the residual resistivity, in µΩ·cm": 5.7, "the same from each cell alone, µΩ·cm": [7.7, 4.9, 4.5], "the same from η of 0.2 to 0.6 eV, µΩ·cm": 7.4, "the same for the perfect crystal, which should give zero, µΩ·cm": 0.3, "states at the Fermi level, per eV and atom": 0.36, "the perfect crystal's states there": 0.31}}, "the methods' range, as % of their mean": 17, "the resistivity over the number of defects for each 100 of all the sites, µΩ·cm": {"r²SCAN": 1.7, "PBEsol": 1.9, "LDA": 2.0}, "each element's rough share of the states at the Fermi level within the atoms' spheres, in r²SCAN, %": {"Sc": 68, "Al": 29, "Ge": 3}, "the relaxed cells, in PBEsol": {"density, g/cm³": 3.23, "the perfect crystal's density, g/cm³": 3.09, "swelling over the perfect crystal with as many sites, % by volume (unsure by 0.5 points or more)": -0.5, "the largest principal strain of any cell against the perfect crystal, at equal volumes, % (unsure by up to 2 points)": 0.3, "rms move of the atoms from their sites, Å": 0.03, "shortest and typical distance from an atom of the first element to the nearest of the second, Å": {"Ge–Ge": [3.06, 5.19], "Ge–Sc": [2.79, 2.82], "Ge–Al": [2.83, 2.88], "Sc–Sc": [3.89, 4.06], "Sc–Al": [2.84, 2.86], "Al–Al": [2.81, 2.86]}}, "the first cell": {"vectors, Å": [[0.002, 8.142, -12.247], [-0.001, 12.213, 8.165], [16.253, 0.0, -0.002]], "atoms, Å": [["Al", 0.0, 10.18, -10.21], ["Al", 2.03, 8.13, -10.21], ["Al", 2.03, 2.04, 0.0], ["Al", 16.25, 6.11, -2.04], ["Al", 2.03, 4.08, -2.04], ["Al", 2.03, 6.1, -4.09], ["Al", 16.25, 6.12, 2.03], ["Al", 2.03, 4.08, 2.04], ["Al", 2.02, 6.12, 0.0], ["Al", 0.0, 10.19, -6.12], ["Al", 2.03, 8.15, -6.13], ["Al", 2.03, 10.18, -8.17], ["Al", 16.25, 10.19, -2.12], ["Al", 2.03, 8.13, -2.07], ["Al", 2.03, 10.19, -4.09], ["Al", 0.01, 10.18, 2.07], ["Al", 2.02, 8.12, 2.07], ["Al", 0.02, 10.16, 6.18], ["Al", 2.03, 16.3, -6.16], ["Al", 2.03, 10.18, 4.08], ["Al", 16.24, 14.25, -6.16], ["Al", 2.03, 12.2, -6.16], ["Al", 2.02, 6.11, 4.08], ["Al", 2.05, 12.21, -2.04], ["Al", 16.25, 14.24, 2.04], ["Al", 2.02, 12.23, 2.08], ["Al", 2.05, 14.23, 0.03], ["Al", 0.0, 2.03, -2.04], ["Al", 2.03, 12.21, 6.13], ["Al", 2.02, 14.24, 4.08], ["Al", 0.0, 18.31, -2.04], ["Al", 2.06, 16.3, -2.01], ["Al", 2.03, 18.31, -4.07], ["Al", 0.0, 6.1, -6.13], ["Al", 2.03, 16.28, 2.04], ["Al", 2.03, 6.1, -8.16], ["Al", 4.07, 10.18, -10.21], ["Al", 6.1, 8.14, -10.21], ["Al", 6.09, 2.04, 0.0], ["Al", 4.07, 6.11, -2.04], ["Al", 6.09, 4.08, -2.04], ["Al", 6.09, 6.11, -4.08], ["Al", 4.06, 6.12, 2.03], ["Al", 6.1, 4.07, 2.03], ["Al", 6.1, 6.13, 0.0], ["Al", 4.07, 10.18, -6.13], ["Al", 6.09, 8.14, -6.13], ["Al", 6.1, 10.18, -8.17], ["Al", 4.09, 10.18, -2.08], ["Al", 6.09, 8.14, -2.04], ["Al", 6.09, 10.19, -4.1], ["Al", 4.08, 10.18, 2.07], ["Al", 6.1, 8.14, 2.03], ["Al", 6.1, 10.18, 0.0], ["Al", 4.06, 10.17, 6.13], ["Al", 6.09, 16.28, -6.12], ["Al", 6.09, 10.18, 4.09], ["Al", 4.08, 14.25, -6.16], ["Al", 6.09, 12.21, -6.13], ["Al", 6.1, 6.11, 4.07], ["Al", 4.09, 14.24, -2.01], ["Al", 6.1, 12.21, -2.04], ["Al", 6.1, 14.25, -4.08], ["Al", 4.06, 14.24, 2.04], ["Al", 6.1, 12.21, 2.04], ["Al", 6.1, 14.23, 0.0], ["Al", 4.06, 2.04, -2.04], ["Al", 6.09, 12.21, 6.13], ["Al", 6.09, 14.25, 4.08], ["Al", 4.07, 18.32, -2.04], ["Al", 6.1, 16.28, -2.04], ["Al", 6.09, 18.31, -4.08], ["Al", 4.06, 6.1, -6.12], ["Al", 6.09, 16.28, 2.04], ["Al", 6.1, 6.1, -8.16], ["Al", 8.13, 10.18, -10.21], ["Al", 10.16, 8.15, -10.21], ["Al", 10.16, 2.04, 0.0], ["Al", 8.13, 6.11, -2.04], ["Al", 10.16, 4.08, -2.04], ["Al", 10.16, 6.1, -4.09], ["Al", 8.13, 6.12, 2.03], ["Al", 10.16, 4.08, 2.04], ["Al", 10.17, 6.12, 0.0], ["Al", 8.12, 10.18, -6.13], ["Al", 10.16, 8.14, -6.13], ["Al", 10.16, 10.18, -8.17], ["Al", 8.1, 10.18, -2.08], ["Al", 10.16, 8.12, -2.08], ["Al", 10.16, 10.18, -4.09], ["Al", 8.11, 10.18, 2.08], ["Al", 10.16, 8.12, 2.07], ["Al", 8.13, 10.18, 6.13], ["Al", 10.16, 16.28, -6.13], ["Al", 10.16, 10.18, 4.09], ["Al", 8.12, 14.25, -6.13], ["Al", 10.16, 12.22, -6.13], ["Al", 10.17, 6.11, 4.08], ["Al", 8.12, 14.24, -2.04], ["Al", 10.16, 12.23, -2.07], ["Al", 10.16, 14.25, -4.09], ["Al", 8.13, 14.24, 2.04], ["Al", 10.16, 12.23, 2.08], ["Al", 10.16, 14.23, 0.0], ["Al", 8.13, 2.04, -2.04], ["Al", 10.16, 12.22, 6.13], ["Al", 10.17, 14.24, 4.09], ["Al", 8.12, 18.32, -2.04], ["Al", 10.16, 16.28, -2.04], ["Al", 10.16, 18.32, -4.08], ["Al", 8.13, 6.1, -6.12], ["Al", 10.16, 16.28, 2.04], ["Al", 10.16, 6.1, -8.16], ["Al", 12.19, 10.18, -10.21], ["Al", 14.23, 8.14, -10.2], ["Al", 14.22, 2.04, 0.0], ["Al", 12.19, 6.11, -2.04], ["Al", 14.22, 4.07, -2.04], ["Al", 14.22, 6.1, -4.09], ["Al", 12.19, 6.12, 2.03], ["Al", 14.22, 4.09, 2.04], ["Al", 14.22, 6.12, -0.01], ["Al", 12.19, 10.18, -6.13], ["Al", 14.23, 8.14, -6.13], ["Al", 14.22, 10.18, -8.17], ["Al", 12.19, 10.17, -2.12], ["Al", 14.22, 8.13, -2.08], ["Al", 14.23, 10.19, -4.1], ["Al", 12.18, 10.18, 2.08], ["Al", 14.22, 8.11, 2.03], ["Al", 12.18, 10.18, 6.16], ["Al", 14.23, 16.28, -6.08], ["Al", 12.19, 14.25, -6.13], ["Al", 14.23, 12.22, -6.12], ["Al", 14.22, 6.11, 4.08], ["Al", 12.19, 14.24, -2.03], ["Al", 14.19, 12.21, -2.07], ["Al", 14.19, 14.25, -4.1], ["Al", 12.18, 14.24, 2.05], ["Al", 14.22, 12.25, 2.03], ["Al", 14.18, 14.23, 0.02], ["Al", 12.19, 2.03, -2.04], ["Al", 14.22, 12.23, 6.16], ["Al", 14.22, 14.24, 4.08], ["Al", 12.18, 18.32, -2.04], ["Al", 14.19, 16.3, -2.04], ["Al", 14.23, 18.31, -4.08], ["Al", 12.19, 6.1, -6.13], ["Al", 14.22, 16.27, 2.04], ["Al", 14.23, 6.1, -8.16], ["Sc", 0.01, 8.14, -12.24], ["Sc", 16.25, 4.07, -4.08], ["Sc", 16.25, 4.08, 0.0], ["Sc", 0.0, 8.14, -8.16], ["Sc", 0.0, 8.14, -4.09], ["Sc", 16.25, 8.21, -0.01], ["Sc", 16.22, 8.18, 4.08], ["Sc", 16.25, 12.22, -8.17], ["Sc", 0.05, 12.3, -4.05], ["Sc", 16.25, 12.18, -0.03], ["Sc", 16.22, 12.18, 4.09], ["Sc", 0.05, 16.2, -4.03], ["Sc", 16.25, 16.25, -0.03], ["Sc", 4.06, 20.35, -4.08], ["Sc", 4.06, 4.07, -4.08], ["Sc", 4.06, 4.08, 0.0], ["Sc", 4.06, 8.14, -8.16], ["Sc", 4.06, 8.14, -4.09], ["Sc", 4.03, 8.18, 0.0], ["Sc", 4.06, 8.14, 4.08], ["Sc", 4.07, 12.22, -8.18], ["Sc", 4.04, 12.25, -4.09], ["Sc", 4.03, 12.17, 0.0], ["Sc", 4.06, 12.21, 4.09], ["Sc", 4.04, 16.25, -4.08], ["Sc", 4.06, 16.27, 0.0], ["Sc", 8.12, 20.35, -4.08], ["Sc", 8.13, 4.07, -4.08], ["Sc", 8.13, 4.08, 0.0], ["Sc", 8.13, 8.14, -8.17], ["Sc", 8.13, 8.14, -4.09], ["Sc", 8.17, 8.18, 0.0], ["Sc", 8.13, 8.14, 4.08], ["Sc", 8.13, 12.22, -8.17], ["Sc", 8.13, 12.22, -4.09], ["Sc", 8.17, 12.17, 0.0], ["Sc", 8.13, 12.21, 4.09], ["Sc", 8.13, 16.28, -4.08], ["Sc", 8.13, 16.27, 0.0], ["Sc", 12.19, 8.14, -12.24], ["Sc", 12.19, 4.07, -4.08], ["Sc", 12.19, 4.08, 0.0], ["Sc", 12.19, 8.14, -8.17], ["Sc", 12.19, 8.14, -4.09], ["Sc", 12.19, 8.21, -0.01], ["Sc", 12.23, 8.18, 4.09], ["Sc", 12.19, 12.22, -8.17], ["Sc", 12.19, 12.22, -4.09], ["Sc", 12.19, 12.14, 0.0], ["Sc", 12.23, 12.18, 4.09], ["Sc", 12.19, 16.28, -4.08], ["Sc", 12.18, 16.28, 0.0], ["Ge", 2.02, 10.18, 0.0], ["Ge", 16.19, 14.24, -1.98], ["Ge", 2.09, 14.25, -4.15], ["Ge", 10.17, 10.18, 0.0], ["Ge", 14.22, 10.18, -0.01], ["Ge", 14.22, 10.18, 4.09]]}, "notes_on_the_results": {"doubts": ["In r²SCAN, PBEsol and LDA the cells differ so much that the value is over 15% unsure.", "In r²SCAN, PBEsol and LDA a higher range of η moves the value by over 20%."]}, "run_times": ["relaxations with the learned potential PET-MAD, and not DFT, 4 runs (208 atoms): 35 to 47 s each on 4 vCPUs (AMD EPYC).", "PBEsol relaxation, in VASP, 4 runs (208 atoms): 578 to 1,562 s each on 32 vCPUs (AMD EPYC, Intel Xeon).", "r²SCAN single point with optical matrix elements, in VASP, 6 runs (208 atoms): 1,644 to 4,547 s each on 32 vCPUs (AMD EPYC).", "PBEsol single point with optical matrix elements, in VASP, 6 runs (208 atoms): 1,026 to 2,054 s each on 32 vCPUs (AMD EPYC, Intel Xeon).", "LDA single point with optical matrix elements, in VASP, 6 runs (208 atoms): 1,141 to 1,498 s each on 32 vCPUs (AMD EPYC, Intel Xeon)."]}